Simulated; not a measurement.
{"material": "amorphous Ga₃₅Sn₃₃Zn₃₂ oxide", "nominal_atomic_percent": {"Ga": 13.97, "O": 60.08, "Sn": 13.17, "Zn": 12.77}, "how_its_cells_were_made": "The learned potential PET-MAD-S 1.6 cooled 6 melts of about 100 atoms (starting temperature 3300 to 3700 K) at 73 to 240 K/ps, with its pressure corrected to DFT's, to 45% of their starting temperature, and then to 300 K in a few ps. VASP, in r²SCAN+rVV10 without spin, then relaxed each glass's atoms and volume at 0 K. Springs kept the hot anions from pairing. So fast a quench leaves more disorder than a real glass has, and the composition may really crystallise or unmix.", "cell": "Number 3 of 6. One cell's values scatter about the glass's.", "atoms_in_the_cell": {"Ga": 14, "O": 59, "Sn": 13, "Zn": 12}, "structure": {"method": "A learned potential's quench, last relaxed in r²SCAN+rVV10 by our DFT code.", "cubic_cell_side_angstrom": 10.517, "positions_angstrom": {"Ga": [[1.64, 1.06, 6.1], [7.15, 10.23, 5.1], [0.45, 3.35, 4.89], [9.94, 8.78, 1.23], [5.08, 0.35, 0.73], [3.33, 1.24, 2.98], [8.74, 1.95, 3.81], [4.67, 9.22, 3.37], [5.89, 7.14, 5.03], [1.8, 8.97, 3.79], [8.77, 7.76, 3.74], [4.55, 9.75, 6.25], [0.82, 6.11, 3.87], [2.25, 1.5, 10.25]], "O": [[1.03, 5.36, 9.03], [7.78, 0.49, 3.45], [3.01, 5.11, 1.03], [8.77, 9.44, 8.63], [2.71, 1.87, 4.53], [9.49, 0.06, 0.7], [1.99, 5.56, 6.46], [6.24, 8.72, 5.94], [0.47, 2.26, 9.85], [1.3, 10.37, 9.85], [0.37, 4.86, 1.05], [1.33, 8.24, 7.5], [3.07, 2.8, 9.16], [5.68, 9.43, 1.76], [0.2, 7.74, 0.01], [0.12, 0.32, 7.31], [8.83, 9.11, 5.02], [10.43, 2.4, 3.18], [0.41, 9.44, 2.6], [4.93, 1.67, 2.15], [3.44, 8.64, 4.96], [2.11, 1.86, 1.58], [5.59, 3.52, 0.4], [3.72, 0.26, 10.04], [9.33, 2.47, 5.47], [2.06, 7.02, 2.6], [4.52, 4.33, 3.4], [3.08, 9.95, 2.71], [7.03, 5.34, 1.8], [5.26, 0.04, 4.6], [5.72, 6.42, 0.05], [6.49, 6.46, 7.78], [5.31, 0.32, 7.68], [9.78, 6.42, 2.93], [4.68, 6.01, 5.76], [7.02, 3.92, 5.92], [1.02, 10.25, 5.0], [6.68, 3.71, 8.46], [9.51, 4.16, 7.85], [7.75, 3.41, 3.26], [6.71, 0.62, 10.49], [5.17, 7.38, 3.26], [1.34, 2.86, 6.46], [3.07, 7.73, 9.98], [4.19, 3.32, 6.65], [1.7, 4.43, 3.83], [8.56, 3.67, 0.38], [9.4, 7.27, 7.07], [7.56, 0.78, 6.56], [4.17, 5.35, 8.53], [7.54, 6.6, 4.48], [2.93, 0.24, 7.16], [4.01, 8.37, 7.6], [8.23, 8.38, 2.01], [8.43, 1.66, 8.79], [10.1, 5.06, 5.24], [6.43, 8.65, 9.16], [8.54, 6.07, 9.76], [0.8, 7.66, 4.89]], "Sn": [[8.03, 7.53, 8.54], [10.15, 4.08, 9.8], [4.89, 7.23, 8.99], [1.65, 6.52, 0.48], [7.0, 4.79, 10.21], [8.15, 2.73, 7.1], [0.15, 5.73, 7.14], [7.02, 0.07, 8.57], [2.54, 9.31, 8.71], [5.56, 4.74, 7.08], [10.03, 0.53, 9.24], [10.44, 9.06, 6.27], [5.97, 3.55, 2.35]], "Zn": [[6.46, 7.34, 1.66], [3.98, 4.23, 10.15], [3.45, 3.65, 4.87], [8.97, 4.95, 1.94], [8.19, 4.84, 4.71], [2.91, 7.22, 6.22], [4.14, 1.76, 7.88], [2.53, 4.08, 7.67], [3.79, 6.03, 2.73], [7.59, 10.32, 1.6], [0.38, 0.8, 2.15], [1.67, 3.73, 1.99]]}}, "density": {"method": "The volume that VASP's r²SCAN+rVV10 gave after the learned potential's quench.", "known_error": "It was 4% from the measured density (root mean square) in 45 oxide glasses and dense films.", "g_per_cm3": 6.06}, "thermal_conductivity": {"method": "Calculated by the harmonic theory of Allen and Feldman, in r²SCAN+rVV10 without spin, by our plane-wave PAW DFT code. That relaxed the cell's atoms again at its volume, to 0.003 eV/Å, and found its force constants by perturbation theory, at 500 eV and Γ. They were interpolated to 4×4×4 wavevectors, with the long-ranged forces of the Born charges. A mode's diffusivity sums its couplings to the others by the heat flux, and we gave that sum's delta function a Gaussian's standard deviation of 1.1 meV, which is four spacings of the lower half of the modes. The modes have Bose–Einstein statistics, and the structure is frozen at every temperature. Anharmonicity, the long free paths of sound waves, any electrons' heat and a film's interfaces are left out.", "known_error": "It usually reads low, and it failed its check on films. For about 55 bulk oxide glasses at room temperature, it gave a median 0.8 of the measured value, and 0.65 to 1.1 for eight in ten. About a quarter of those were measured as diffusivities, which we multiplied by our own heat capacities. For 19 oxide and nitride films the median was 0.8 too, but that range was 0.5 to 1.6, and it predicted the changes between one laboratory's films no better than assuming none. In–Zn and In–Ga–Zn oxides read 0.45 to 0.75, and no oxide of Hf or Zr could be checked. Other temperatures are nearly unchecked, and the cold values can be much lower still, as Si₃N₄'s was at 100 K.", "at_300_k_w_per_m_k": 0.828, "along_x_y_and_z_at_300_k_w_per_m_k": [0.915, 0.815, 0.755], "by_temperature_w_per_m_k": {"100 K": 0.449, "150 K": 0.6, "200 K": 0.705, "250 K": 0.778, "300 K": 0.828, "400 K": 0.89, "500 K": 0.924, "600 K": 0.944}}, "dielectric_response": {"method": "Perturbation theory in r²SCAN+rVV10 by our DFT code, on a shifted 2×2×2 mesh, with the ions' part from the harmonic modes at Γ. One soft mode can dominate that part in a cell.", "known_error": "These weren't themselves checked against measurements. In 356 oxide cells both constants were a median 2% above those of a method in VASP, whose static constant erred by about 25% against measured oxides. That one was 1.6 to 1.8 times too high for five of nine films with much La or Zr, and only 0.4 to 0.6 of the four highest measured constants, those of Nb₂O₅, SrTa₂O₆, LaLuO₃ and a bismuth borate.", "electronic_dielectric_constant": 4.09, "static_dielectric_constant": 13.9, "mean_born_charges_e": {"Ga": 3.0, "O": -2.05, "Sn": 4.02, "Zn": 2.23}}, "notes_on_the_results": {"remarks": ["1 of the 6 melts showed Bragg peaks at first, and ended amorphous only when cooled again, faster."]}, "run_times": ["r²SCAN+rVV10 relaxation, perturbation theory with a field and Allen–Feldman sums in our DFT code (98 atoms): 609 s on 16 vCPUs (AMD EPYC)."]}